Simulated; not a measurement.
{"formula": "Ti3TeO8", "space_group": "P1", "property": "second-order optical susceptibility", "method": {"name": "r²SCAN perturbation theory to third order, for the electrons at low frequency with the ions held", "program": "The DFT code, with our own scripts for the figures over directions", "known_error": "In our tests on 17 crystals with gaps over 1.5 eV in r²SCAN, a main entry was typically 15% from the one measured with infrared light and at worst 3 times it, in NaNO₂, and small entries were far rougher."}, "notes": ["The response has local fields but no excitons, and keeps r²SCAN's own gap, which is about 3.8 eV on its k-mesh, though a mesh can miss the band edges.", "d is half of χ⁽²⁾, in Voigt's notation with x along a and y in the plane of a and b. Symmetry, and Kleinman's at low frequency, gives the entries that aren't listed, and all change sign in the inverted crystal.", "A powder's d is Kurtz and Perry's root mean square over orientations, which ignores phase matching. The largest d is a size, without its sign.", "The values leave out spin–orbit coupling.", "The remaining notes are on the crystal's structure and ground state.", "In a wide-gap oxide of Ti, V, Nb, Ta, Mo or W, the gap in r²SCAN is typically 0 to 15% below the measured edge of absorption, by our tests."], "values": {"powder_d_pm_per_V": 4.02, "largest_d_with_pump_and_harmonic_polarised_alike_pm_per_V": 6.57, "light_polarised_for_that_d": "at θ = 75° from z and φ = −91° from x", "d_pm_per_V": {"d22": -5.29, "d32": 3.13, "d13": 2.88, "d23": 2.51, "d31": -2.34, "d14": 0.95, "d33": 0.71, "d11": 0.57, "d16": 0.38, "d12": 0.15}, "refractive_indices_for_light_polarised": {"at θ = 78° from z and φ = −59° from x": 1.777, "at θ = 33° from z and φ = −168° from x": 1.848, "at θ = 60° from z and φ = 38° from x": 1.998}, "miller_ratio_pm_per_V": 0.251}, "structure": {"cell": {"a": 5.385, "b": 5.452, "c": 7.682, "alpha": 84.19, "beta": 85.38, "gamma": 76.59}, "sites": [["Ti", "1a", 0, 0, 0], ["Ti", "1a", 0.1795, 0.4974, 0.7524], ["Ti", "1a", 0.4777, 1.0038, 0.2561], ["Te", "1a", 0.7536, 0.4003, 0.4919], ["O", "1a", 0.0982, 0.1935, 0.8117], ["O", "1a", 0.0973, 0.678, 0.9435], ["O", "1a", 0.1498, 0.0395, 0.1947], ["O", "1a", 0.5214, 0.4858, 0.6837], ["O", "1a", 0.4903, 0.2165, 0.4125], ["O", "1a", 0.6211, 0.6725, 0.3305], ["O", "1a", 0.6591, 0.0794, 0.0567], ["O", "1a", 0.971, 0.624, 0.5826]], "relaxed_in": "r²SCAN", "starting_structure": "a calculated one from the Alexandria database"}, "ground_state": {"method": "r²SCAN", "program": "dft", "energy_above_hull_meV_per_atom": 137, "magnetic_order": "none"}, "notes_on_the_results": {"notes": ["Miller's ratio is the powder's d over the cube of the mean linear susceptibility. The run bounds its own numerical error at 0.01 pm/V in an entry of d."]}, "run_times": {"this_property": ["r²SCAN DFPT Raman tensors and χ⁽²⁾ with their ground state (12 atoms, 18 k-points, 48-point k-mesh for the density and further k-points of its own for the field's response): 81 s on 16 vCPUs (Intel Xeon)."]}}